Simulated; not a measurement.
{"formula": "V3RuIr6", "space_group": "P2_1/m", "property": "Mössbauer parameters", "of": {"nucleus": "193Ir"}, "method": {"name": "r²SCAN", "program": "dft", "known_error": "These runs use the DFT code's usual PAW data, as the ground state did."}, "notes": ["The hyperfine field rests on the calculated magnetic order, leaves out its orbital and dipolar parts, which can be as large, and isn't given as a value. It has hardly been tested at this nucleus, and may be several times off.", "Spin–orbit coupling is left out, which can move the gradients at and beside Ir. In our tests it moved some heavy elements' by next to nothing, and Bi's in Bi₂Se₃ by over half.", "The gradients are those of the magnetic state, whose order, uneven filling of the orbitals or slight distortion can give a site a gradient or an asymmetry that the structure's symmetry forbids.", "Where the asymmetry is near 1, the signs and Vzz's axis say little.", "The remaining notes are on the crystal's structure and ground state.", "r²SCAN can give a metal moments that are too large, or that the real one lacks, and can choose the wrong order."], "caution": "The crystal's structure or ground state is in some doubt; see the notes after the results.", "structure": {"cell": {"a": 7.201, "b": 4.318, "c": 9.383, "beta": 109.27}, "sites": [["V", "2e", 0.0881, 0.25, 0.2329], ["V", "2e", 0.3012, 0.25, 0.0316], ["V", "2e", 0.6942, 0.25, 0.6306], ["Ru", "2e", 0.9036, 0.25, 0.4338], ["Ir", "2e", 0.0968, 0.25, 0.7318], ["Ir", "2e", 0.2961, 0.25, 0.531], ["Ir", "2e", 0.4948, 0.25, 0.3303], ["Ir", "2e", 0.5005, 0.25, 0.8335], ["Ir", "2e", 0.6997, 0.25, 0.1319], ["Ir", "2e", 0.8921, 0.25, 0.929]], "relaxed_in": "r²SCAN", "starting_structure": "a calculated one from the Alexandria database"}, "values": {"sites": {"Ir1": {"isomer_shift_mm_per_s": 1.03, "quadrupole_splitting_mm_per_s": -0.66, "Vzz_1e21_V_per_m2": -3.84, "asymmetry": 0.83, "Vzz_axis": "along b", "contact_hyperfine_field_T": null}, "Ir2": {"isomer_shift_mm_per_s": 0.94, "quadrupole_splitting_mm_per_s": 0.43, "Vzz_1e21_V_per_m2": 2.76, "asymmetry": 0.18, "Vzz_axis": "along its bonds to Ru and V", "contact_hyperfine_field_T": null}, "Ir3": {"isomer_shift_mm_per_s": 0.89, "quadrupole_splitting_mm_per_s": -0.9, "Vzz_1e21_V_per_m2": -5.37, "asymmetry": 0.73, "Vzz_axis": "along b", "contact_hyperfine_field_T": null}, "Ir4": {"isomer_shift_mm_per_s": 0.8, "quadrupole_splitting_mm_per_s": -1.56, "Vzz_1e21_V_per_m2": -10.0, "asymmetry": 0.22, "Vzz_axis": "along b", "contact_hyperfine_field_T": null}, "Ir5": {"isomer_shift_mm_per_s": 0.87, "quadrupole_splitting_mm_per_s": 1.14, "Vzz_1e21_V_per_m2": 6.41, "asymmetry": 1.0, "contact_hyperfine_field_T": null}, "Ir6": {"isomer_shift_mm_per_s": 0.96, "quadrupole_splitting_mm_per_s": -1.11, "Vzz_1e21_V_per_m2": -7.02, "asymmetry": 0.38, "Vzz_axis": "along b", "contact_hyperfine_field_T": null}}, "mean_isomer_shift_mm_per_s": 0.91}, "ground_state": {"method": "r²SCAN", "program": "dft", "energy_above_hull_meV_per_atom": 30, "magnetic_order": "ferromagnetic", "kind_of_order_is_decided_in_this_method": false}, "notes_on_the_results": {"notes": ["The parameters are for atoms at rest. Velocities are for the γ ray of 73 keV. The splitting has the sign of eQVzz, for the ground level's tabulated quadrupole moment Q of +751 mb (Stone, IAEA, INDC(NDS)-0833, 2021). A site's number counts its element's sites in the structure's order.", "At Ir1 the calculation gives a contact hyperfine field of −15.2 T, counted as positive along the crystal's net spin moment.", "At Ir2 the calculation gives a contact hyperfine field of −15.7 T, counted as positive along the crystal's net spin moment.", "At Ir3 the calculation gives a contact hyperfine field of −18.9 T, counted as positive along the crystal's net spin moment.", "At Ir4 the calculation gives a contact hyperfine field of −6.2 T, counted as positive along the crystal's net spin moment.", "At Ir5 the asymmetry is so near 1 that the quadrupole splitting and Vzz have no sign.", "At Ir5 the calculation gives a contact hyperfine field of −7.7 T, counted as positive along the crystal's net spin moment.", "At Ir6 the calculation gives a contact hyperfine field of −21.3 T, counted as positive along the crystal's net spin moment.", "By Löwdin's projections in the DFT code, Ir4's d orbitals hold 7.87 electrons, and dxy + dx²−y² − (dxz + dyz)/2 − dz² is 0.00, with z along the axis of Vzz; Ir5's d orbitals hold 7.89 electrons, and dxy + dx²−y² − (dxz + dyz)/2 − dz² is 0.00, with z along the axis of Vzz; Ir6's d orbitals hold 7.91 electrons, and dxy + dx²−y² − (dxz + dyz)/2 − dz² is −0.04, with z along the axis of Vzz. These counts move charge from anions to cations, so they compare only between sites with like neighbours, and to about 0.03 electron. A positive imbalance makes Vzz more positive, but uneven p orbitals, which aren't counted, often outweigh it.", "The isomer shift is against Ir metal, from the density at the nucleus by a straight line that is fitted to the measured shifts of 7 sites. So few sites make the known error itself unsure, and five of them are complex ions, which we calculated in salts of our own choice.", "The remaining notes are on the crystal's structure and ground state.", "The magnetic order is undecided, since the lowest states are too close to rank with confidence."]}, "run_times": {"this_property": ["r²SCAN single point with electric field gradients (20 atoms, 700 k-points, spin-polarised): 5.8 min on 16 vCPUs (Intel Xeon).", "r²SCAN single point with electric field gradients on a coarser k-mesh as a check (20 atoms, 320 k-points, spin-polarised): 3.4 min on 16 vCPUs (Intel Xeon).", "r²SCAN single point (20 atoms, 320 k-points, spin-polarised): 3.0 min on 16 vCPUs (Intel Xeon).", "Together these used 3.3 vCPU-hours."]}}